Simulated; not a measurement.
{"formula": "EuTiO3", "space_group": "Pm-3m", "property": "relaxed structure and ground state", "method": {"name": "PBE", "program": "VASP 6.6.1", "in_general": "The crystal is relaxed with density functional theory in VASP, a plane-wave PAW code, using PBE, a GGA functional, with spin. DFT starts from a learned potential's guess (PET-MAD or PET-OMat) where that lies near the starting structure, and from the starting structure too where the guess goes far. A few collinear magnetic orders are tried wherever a moment survives, and the relaxation keeps the starting symmetry unless such an order lowers it. All this is at 0 K, for perfectly ordered crystals, without zero-point energy, spin–orbit coupling, a Hubbard U or long-range dispersion forces. VASP gives the energies, forces and stresses, and our own optimiser moves the atoms and the cell, with the stress corrected for the finite cutoff.", "caveats": ["The ground state's runs didn't search the filling of the open d or f shell, so a state of lower energy, perhaps with a gap, may have been missed."]}, "caution": "Some of these results are doubtful; see the notes after them.", "values": {"volume_Å3_per_atom": 12.1, "density_g_per_cm3": 6.8, "formation_energy_eV_per_atom": -3.14, "band_gap_eV": 0.0, "magnetic_order": "antiferromagnetic", "net_spin_moment_μB_per_formula_unit": 0.0, "largest_atomic_spin_moment_μB": 6.61}, "structure": {"cell": {"a": 3.926}, "sites": [["Eu", "1a", 0, 0, 0], ["Ti", "1b", 0.5, 0.5, 0.5], ["O", "3c", 0, 0.5, 0.5]], "relaxed_in": "PBE", "starting_structure": "a measured one from the Crystallography Open Database", "before_relaxation": {"space_group": "Pm-3m", "cell": {"a": 3.905}, "sites": [["Eu", "1a", 0, 0, 0], ["Ti", "1b", 0.5, 0.5, 0.5], ["O", "3c", 0, 0.5, 0.5]]}}, "measured": ["Measured at an unlisted temperature: a = 3.905 Å (Brous et al., Acta Crystallographica 6, 67, 1953; COD 2310755). The relaxed volume is 1.6% larger."], "notes_on_the_results": {"notes": ["Relaxed EuTiO₃: space group Pm-3m, 5 atoms in the primitive cell, 12.10 Å³ per atom, 6.80 g/cm³", "Neighbours: Eu has 12 O at 2.78 Å [EuO₁₂ cuboctahedron]. Ti has 6 O at 1.96 Å [TiO₆ octahedron]. O has 2 Ti at 1.96 Å (180° apart) and 4 Eu at 2.78 Å. The shortest Eu–Ti distance is 3.40 Å, Eu–Eu 3.93 Å and Ti–Ti 3.93 Å.", "Formation energy: −3.140 eV per atom, from bcc Eu (space group Im-3m, antiferromagnetic in PBE), hcp Ti (space group P6_3/mmc) and O₂ molecules.", "Magnetism: undecided, since the lowest states are too close to rank with confidence. One has a net moment of 6.9 μB per formula unit, and the results here are for another, which is antiferromagnetic, with no net moment. Spins are opposed in all of the Eu–Eu pairs at 3.93 Å and in none at 5.55 Å. The spins form alternating (111) layers, 2.3 Å apart. The pairs that O bridges at over 140° are Eu–O–Eu at 5.55 Å (180°), all parallel. The moments within atomic spheres, whose radii are about 0.4 of each atom's shortest bond and so grow with it, are Eu ±6.61 μB.", "This is the lowest state found from 16 collinear starts. On the structure relaxed from parallel spins, rougher runs with fewer k-points give the states these energies in meV per Eu, by the share of Eu–Eu pairs that are opposed: this order (all at 3.93 Å and none at 5.55 Å), −6.0; parallel, 0; 2/3 at 3.93 Å and 2/3 at 5.55 Å, +4.9; 1/3 at 3.93 Å and 2/3 at 5.55 Å, +6.6. With the full k-points, and relaxed only where that promised a gain, this state lies 5.2 meV per Eu below parallel spins. This order promised next to none, so its structure is the one to which the parallel start relaxed.", "Band gap (PBE): none, as the valence and conduction bands overlap, by at least 0.04 eV. The density of states at the Fermi level, averaged over about 0.1 eV, is 0.57 per eV per atom. But PBE puts europium's filled 4f states too high, which often closes a gap. The electrons here nearly fill whole bands, so the real crystal may well be a semiconductor."], "on_the_method": {"caveats": ["The density of states at the Fermi level, averaged over about 0.1 eV, is 0.57 per eV per atom. But PBE puts europium's filled 4f states too high, which often closes a gap."]}}, "run_times": {"this_calculation": ["VASP, PBE single point, 22 runs (spin-polarised): from 18 s (5 atoms, 5×5×5 k-mesh, light settings) to 96 s (10 atoms, 7×7×7 k-mesh) on 16 vCPUs, summing to 13 min.", "VASP, PBE single point, 3 runs (20 atoms, 64 k-points, spin-polarised, light settings): 76 s to 2.3 min each on 32 vCPUs, summing to 4.8 min.", "The learned potential PET-OMat, finite-difference Hessian to precondition DFT's relaxation (5 atoms): 10 s on 4 vCPUs (Intel Xeon).", "VASP, PBE relaxation (5 atoms, 500 k-points, spin-polarised, 3 steps): 54 s on 16 vCPUs (Intel Xeon).", "VASP, PBE single point with band energies (10 atoms, 7×7×7 k-mesh, bands at 45 k-points, spin-polarised): 3.4 min on 16 vCPUs (AMD EPYC).", "Together these used 7.2 vCPU-hours."]}}